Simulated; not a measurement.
{"formula": "CaCr2(PO4)2", "space_group": "P-1", "property": "band gap and magnetic moments under pressure", "method": {"name": "r²SCAN+U (U = 1 eV on Cr), from cells of slightly less and more volume with the shape and atoms relaxed, at 0 K", "program": "dft", "known_error": "In our tests of r²SCAN on nine mostly stiff crystals without moments, the gap's dE/d ln V was on average 1.0 eV from the measured one and its dE/dP 7 meV per GPa, though a soft crystal's error per GPa can be many times that, and those tests say nothing of a magnet's slopes."}, "notes": ["The remaining notes are on the crystal's structure and ground state.", "In our tests on oxides, the gap in r²SCAN with a U missed measured ones by 0.5 eV on average, and was about as often too wide as too narrow.", "r²SCAN+U can choose the wrong magnetic order, or give one to a crystal that really has none.", "With a U, an order of the d orbitals can distort a crystal far more than it really does."], "values": {"gap_slope_with_pressure_meV_per_GPa": -28.6, "gap_slope_with_log_volume_eV": 2.25, "least_direct_gap_slope_with_log_volume_eV": 2.26, "log_moment_slope_with_log_volume": 0.1, "hydrostatic_bulk_modulus_GPa": 78.8}, "structure": {"cell": {"a": 5, "b": 9.129, "c": 14.685, "alpha": 90.59, "beta": 97.26, "gamma": 105.33}, "sites": [["Ca", "2i", 0.1692, 0.3379, 0.1369], ["Ca", "2i", 0.277, 0.8296, 0.6355], ["Cr", "1a", 0, 0, 0], ["Cr", "1g", 0, 0.5, 0.5], ["Cr", "2i", 0.3904, 0.2316, 0.5354], ["Cr", "2i", 0.3942, 0.7388, 0.0394], ["Cr", "2i", 0.4268, 0.7438, 0.2441], ["P", "2i", 0.1287, 0.9224, 0.3925], ["P", "2i", 0.2054, 0.4381, 0.8904], ["P", "2i", 0.3985, 0.4372, 0.3657], ["P", "2i", 0.4262, 0.9302, 0.8682], ["O", "2i", 0.0227, 0.5591, 0.1876], ["O", "2i", 0.0939, 0.3372, 0.9678], ["O", "2i", 0.1021, 0.3948, 0.3941], ["O", "2i", 0.1661, 0.8145, 0.4698], ["O", "2i", 0.187, 0.0814, 0.6238], ["O", "2i", 0.2388, 0.8819, 0.3062], ["O", "2i", 0.24, 0.8385, 0.7875], ["O", "2i", 0.2623, 0.8915, 0.9535], ["O", "2i", 0.2896, 0.0899, 0.4217], ["O", "2i", 0.2899, 0.1061, 0.1065], ["O", "2i", 0.3418, 0.6042, 0.9269], ["O", "2i", 0.4052, 0.6057, 0.552], ["O", "2i", 0.4141, 0.3475, 0.2811], ["O", "2i", 0.4539, 0.3845, 0.8584], ["O", "2i", 0.4824, 0.1031, 0.8564], ["O", "2i", 0.497, 0.6116, 0.3563]], "relaxed_in": "r²SCAN+U (U = 1 eV on Cr)", "starting_structure": "a calculated one from the Materials Project"}, "ground_state": {"method": "r²SCAN+U", "program": "dft", "energy_above_hull_meV_per_atom": 41, "band_gap_eV": 2.04, "magnetic_order": "antiferromagnetic"}, "notes_on_the_results": {"notes": ["With 2% less and more volume (steps of 0.02 in ln V), and the shape and atoms relaxed, in the same magnetic order, the pressure changes by +1.64 and −1.51 GPa, which is a bulk modulus of 78.8 GPa. Each 1% of volume changes a by 0.44%, b by 0.25% and c by 0.31%, and the angles too.", "The r²SCAN+U gap changes by −46 meV when squeezed and by +45 meV when stretched, so dE/d ln V is 2.25 eV and dE/dP is −28.6 meV per GPa.", "The gap stays direct, so the least direct gap has nearly the same slope.", "The integral of the spin density's size, which is 0.62 μB per atom, changes by −0.20% when squeezed and by +0.19% when stretched, so d ln m/d ln V is 0.10.", "The remaining notes are on the crystal's structure and ground state.", "The crystal's relaxation began in space group C2/c with 52 atoms in the primitive cell, and didn't keep that symmetry."]}, "run_times": {"this_property": ["r²SCAN+U relaxation in a fixed cell, 7 runs (104 atoms, 40 k-points, spin-polarised): from 6.1 min (2 steps) to 51 min (7 steps) on 16 vCPUs, summing to 2.3 h.", "r²SCAN+U relaxation in a fixed cell, 4 runs (104 atoms, 40 k-points, spin-polarised): from 9.1 min (4 steps) to 13 min (6 steps) on 16 vCPUs (AMD EPYC), summing to 46 min.", "r²SCAN+U single point with band energies, 3 runs (104 atoms, 40 k-points, spin-polarised): from 4.8 min to 5.2 min (both of those: bands at 41 k-points) on 16 vCPUs (AMD EPYC), summing to 15 min.", "Together these used 54 vCPU-hours."]}}